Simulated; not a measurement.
{"material": "amorphous Tm₀.₇Sc₀.₃O₁.₅ on GaN", "family": "amorphous insulators on GaN and silicon carbide", "design": {"channel": "GaN", "host": "Tm", "guest": "Sc", "share": 0.3, "nitrogen": 0}, "what": "one cell of amorphous Tm₀.₇Sc₀.₃O₁.₅", "formula": "Sc12Tm28O60", "method": "Quenched from the melt with the learned potential PET-MAD, which also gave the vibrations, and relaxed with its cell in r²SCAN (our DFT code). The gap with vibrations is from one snapshot, so its difference from the gap at rest is noisy. A gap is at Γ. It passes over one filled level for every 20 anions, and up to as many empty ones that are spread over fewer than ten atoms. The optical permittivity is from r²SCAN in VASP.", "check_against_measurements": {"summary": "Barriers for holes were compared with 18 photoemission values from three groups, mostly of simple oxides on GaN. A change of insulator within one group's values was 0.63 eV off, against 1.03 eV for predicting no change, but among the metal oxides alone it was hardly better than predicting no change. Barriers for electrons failed the same check (1.6 eV off, no better than no change), and oxynitrides, the interface's own dipole and the other properties are unchecked.", "properties": {"barrier for holes": {"bar": "missed, with an error in a change of 0.63 eV, where 0.5 was allowed and predicting no change gives 1.03", "least_change_taken_as_resolved": "0.65 eV"}}, "failed": {"barrier for electrons": "an error in a change of 1.63 eV, against a bar of 0.50 and 1.60 for predicting no change"}}, "known_limit": "Against 12 measured cases on GaN and SiC, ten of this method's conduction edges were within about 0.8 eV, as often high as low. MgO's was about 3 eV too low, and that of an oxide of Al and Ti 1.5 eV too high. So a change in the barrier for electrons between insulators was no better than predicting none. Where our DFT code holds a lanthanide's 4f shell in the core, it uses pslibrary's PAW files with an added f projector. That projector was set by agreement with VASP, so a repeat in VASP isn't wholly independent.", "caveats": ["The learned potential treated Tm as Lu. DFT has Tm with its 4f shell in the core, so the edges leave out any 4f levels.", "By our own rule, a cell is partly crystallised if its cations' strongest Bragg peak is over half a perfect crystal's. Glassy ones have 0.15 to 0.4 of it, and some lie between.", "The hybrid's gaps of these glasses can miss those of real films by about 2 eV either way. Silica's is 9.9 eV against a measured 8.9 (Afanas'ev and Stesmans, 2000), and MgO's barriers on GaN are 2.3 eV for holes and 0.1 for electrons, against a measured 1.2 and 2.8 (Supardan and colleagues, 2019)."], "quench_ps": 13.8, "partly_crystallised": false, "density_g_cm3": 7.444, "optical_permittivity_zz": 3.847, "gap_ev": {"r2scan": 4.194, "hse06": 5.219, "dielectric_dependent_pbe0": 6.051, "dielectric_dependent_pbe0_with_vibrations": 5.92}, "cations": {"Sc": {"anions_around": 5.583, "median_bond_angstrom": 2.117}, "Tm": {"anions_around": 6.143, "median_bond_angstrom": 2.228}}, "largest_force_left_ev_angstrom": 0.033, "structure_from_learned_potential": {"lattice_angstrom": [[11.139, 0.0, 0.0], [0.0, 11.139, 0.0], [0.0, 0.0, 11.139]], "sites_fractional": [["Sc", 0.884, 0.0452, 0.0667], ["O", 0.2236, 0.9436, 0.3794], ["O", 0.5727, 0.5187, 0.8221], ["Tm", 0.07, 0.0425, 0.33], ["Sc", 0.1209, 0.2121, 0.0285], ["Tm", 0.9039, 0.5212, 0.715], ["Tm", 0.1569, 0.6858, 0.7207], ["Tm", 0.2909, 0.8826, 0.5462], ["O", 0.3775, 0.6561, 0.1383], ["O", 0.2064, 0.8637, 0.1196], ["O", 0.2786, 0.2063, 0.5026], ["Tm", 0.418, 0.1438, 0.65], ["O", 0.6251, 0.3583, 0.0624], ["Tm", 0.5922, 0.2227, 0.9318], ["O", 0.813, 0.9141, 0.9607], ["Tm", 0.5816, 0.0414, 0.1758], ["Tm", 0.3457, 0.105, 0.3456], ["O", 0.1611, 0.3863, 0.118], ["Sc", 0.044, 0.4803, 0.9998], ["Tm", 0.5861, 0.4838, 0.2291], ["O", 0.5611, 0.013, 0.7056], ["O", 0.0045, 0.0846, 0.9397], ["Tm", 0.7182, 0.4927, 0.9487], ["O", 0.7402, 0.5331, 0.6085], ["Tm", 0.2679, 0.7181, 0.9864], ["Sc", 0.3972, 0.4685, 0.7661], ["O", 0.1929, 0.1588, 0.2296], ["O", 0.257, 0.6731, 0.5484], ["Tm", 0.2577, 0.532, 0.2167], ["Sc", 0.794, 0.2797, 0.1431], ["Sc", 0.3289, 0.0008, 0.0417], ["O", 0.9675, 0.2141, 0.1491], ["Tm", 0.9065, 0.2201, 0.8361], ["O", 0.0289, 0.5917, 0.8469], ["Sc", 0.6401, 0.2048, 0.4035], ["Sc", 0.5771, 0.9165, 0.5318], ["O", 0.2724, 0.3888, 0.659], ["Tm", 0.8455, 0.5995, 0.2118], ["O", 0.7744, 0.1796, 0.9818], ["O", 0.7348, 0.8296, 0.6123], ["Tm", 0.6948, 0.7795, 0.0274], ["O", 0.7911, 0.3783, 0.8025], ["O", 0.4058, 0.9787, 0.2078], ["O", 0.7148, 0.3439, 0.297], ["O", 0.2347, 0.1069, 0.9391], ["Tm", 0.0715, 0.3207, 0.2812], ["Tm", 0.1204, 0.9942, 0.7951], ["O", 0.8754, 0.4493, 0.0725], ["O", 0.9353, 0.9674, 0.462], ["O", 0.4952, 0.286, 0.7793], ["O", 0.6699, 0.8697, 0.1903], ["O", 0.5223, 0.2676, 0.53], ["Tm", 0.8101, 0.9117, 0.317], ["O", 0.5056, 0.0797, 0.0071], ["O", 0.303, 0.6088, 0.8275], ["Tm", 0.3373, 0.8096, 0.2581], ["Sc", 0.0579, 0.7731, 0.1851], ["O", 0.9273, 0.886, 0.7575], ["O", 0.9027, 0.7273, 0.0754], ["O", 0.4632, 0.8076, 0.4085], ["O", 0.7598, 0.2814, 0.5283], ["O", 0.9932, 0.6629, 0.6042], ["O", 0.7946, 0.6522, 0.8458], ["O", 0.7642, 0.101, 0.2138], ["O", 0.5085, 0.1866, 0.2849], ["O", 0.693, 0.0286, 0.4403], ["Tm", 0.3669, 0.3798, 0.487], ["O", 0.0546, 0.3295, 0.9032], ["Sc", 0.9458, 0.761, 0.9001], ["Sc", 0.9398, 0.8339, 0.589], ["O", 0.6108, 0.8129, 0.8547], ["Tm", 0.7428, 0.9471, 0.779], ["O", 0.017, 0.2045, 0.4292], ["Tm", 0.1199, 0.2908, 0.5841], ["O", 0.986, 0.4284, 0.569], ["O", 0.3102, 0.9888, 0.7156], ["O", 0.7067, 0.5739, 0.3429], ["Tm", 0.8122, 0.4459, 0.4454], ["O", 0.1207, 0.8675, 0.6299], ["O", 0.1845, 0.6859, 0.3072], ["Tm", 0.877, 0.1291, 0.5548], ["O", 0.1938, 0.4329, 0.3908], ["O", 0.9658, 0.9453, 0.2026], ["O", 0.9584, 0.4801, 0.321], ["O", 0.6735, 0.603, 0.1009], ["Tm", 0.6375, 0.3712, 0.6645], ["O", 0.0308, 0.1548, 0.6853], ["O", 0.3811, 0.8644, 0.9462], ["Sc", 0.4574, 0.8899, 0.7903], ["O", 0.1261, 0.6225, 0.0867], ["O", 0.4784, 0.7773, 0.6429], ["Tm", 0.6426, 0.6725, 0.717], ["O", 0.4328, 0.0207, 0.5017], ["O", 0.428, 0.5063, 0.3436], ["O", 0.4844, 0.4992, 0.6067], ["Tm", 0.0773, 0.5925, 0.4399], ["O", 0.1256, 0.8107, 0.8741], ["O", 0.7876, 0.1206, 0.723], ["Tm", 0.4353, 0.6445, 0.4927], ["O", 0.9362, 0.7344, 0.3292]]}, "structure_after_r2scan": {"lattice_angstrom": [[11.108, 0.382, -0.089], [0.382, 11.143, -0.115], [-0.089, -0.115, 11.243]], "sites_fractional": [["Sc", 0.8768, 0.0489, 0.0692], ["O", 0.2214, 0.9373, 0.381], ["O", 0.5761, 0.5288, 0.8138], ["Tm", 0.0654, 0.0419, 0.3241], ["Sc", 0.1165, 0.2048, 0.0404], ["Tm", 0.9058, 0.5267, 0.7097], ["Tm", 0.1591, 0.6826, 0.7205], ["Tm", 0.2896, 0.883, 0.5531], ["O", 0.393, 0.6352, 0.1444], ["O", 0.2115, 0.8531, 0.1215], ["O", 0.2772, 0.2103, 0.4916], ["Tm", 0.4139, 0.1539, 0.651], ["O", 0.6144, 0.3756, 0.0613], ["Tm", 0.5798, 0.2218, 0.9518], ["O", 0.8143, 0.9218, 0.9576], ["Tm", 0.5811, 0.0318, 0.1938], ["Tm", 0.341, 0.0958, 0.3476], ["O", 0.1546, 0.3796, 0.1255], ["Sc", 0.0434, 0.4795, 0.9994], ["Tm", 0.5711, 0.515, 0.215], ["O", 0.5562, 0.0207, 0.7064], ["O", 0.0017, 0.0834, 0.9488], ["Tm", 0.7164, 0.4929, 0.9438], ["O", 0.7351, 0.5356, 0.6053], ["Tm", 0.28, 0.7077, 0.9867], ["Sc", 0.409, 0.4606, 0.7638], ["O", 0.1884, 0.1476, 0.2265], ["O", 0.2575, 0.6694, 0.5478], ["Tm", 0.26, 0.5208, 0.2172], ["Sc", 0.7857, 0.2894, 0.1473], ["Sc", 0.3331, 0.9886, 0.0498], ["O", 0.9607, 0.2112, 0.1615], ["Tm", 0.9061, 0.2229, 0.8416], ["O", 0.032, 0.5901, 0.8418], ["Sc", 0.6393, 0.208, 0.3907], ["Sc", 0.5733, 0.9156, 0.5241], ["O", 0.2923, 0.3607, 0.6635], ["Tm", 0.8412, 0.6045, 0.2047], ["O", 0.77, 0.1927, 0.9794], ["O", 0.7372, 0.8402, 0.61], ["Tm", 0.7022, 0.7862, 0.0139], ["O", 0.8049, 0.3887, 0.7949], ["O", 0.4101, 0.9608, 0.2149], ["O", 0.6981, 0.3575, 0.2947], ["O", 0.2325, 0.0955, 0.9497], ["Tm", 0.071, 0.3205, 0.288], ["Tm", 0.1232, 0.9926, 0.8048], ["O", 0.8749, 0.4514, 0.0712], ["O", 0.9312, 0.9732, 0.4631], ["O", 0.5097, 0.2886, 0.7879], ["O", 0.6889, 0.8664, 0.1845], ["O", 0.53, 0.2542, 0.5337], ["Tm", 0.817, 0.8966, 0.3213], ["O", 0.505, 0.0711, 0.0205], ["O", 0.3031, 0.5969, 0.8271], ["Tm", 0.3372, 0.7986, 0.266], ["Sc", 0.0632, 0.7665, 0.1786], ["O", 0.9278, 0.8928, 0.7603], ["O", 0.9118, 0.7228, 0.0692], ["O", 0.4647, 0.7987, 0.4149], ["O", 0.7637, 0.2841, 0.5135], ["O", 0.9932, 0.6684, 0.6031], ["O", 0.7942, 0.6564, 0.8483], ["O", 0.7483, 0.1217, 0.2069], ["O", 0.4908, 0.1905, 0.2915], ["O", 0.6651, 0.0149, 0.4067], ["Tm", 0.3734, 0.3725, 0.4796], ["O", 0.0542, 0.3239, 0.9117], ["Sc", 0.9505, 0.7635, 0.8977], ["Sc", 0.9415, 0.8421, 0.5943], ["O", 0.6162, 0.8298, 0.8471], ["Tm", 0.7393, 0.9618, 0.7744], ["O", 0.0252, 0.2031, 0.4347], ["Tm", 0.1264, 0.2884, 0.5909], ["O", 0.993, 0.4327, 0.5644], ["O", 0.3047, 0.0014, 0.7178], ["O", 0.7002, 0.5907, 0.3323], ["Tm", 0.8, 0.4549, 0.4371], ["O", 0.1222, 0.8679, 0.6388], ["O", 0.1834, 0.6805, 0.3031], ["Tm", 0.8904, 0.1397, 0.5593], ["O", 0.1951, 0.4349, 0.3848], ["O", 0.96, 0.9412, 0.2026], ["O", 0.9502, 0.481, 0.3214], ["O", 0.6745, 0.6155, 0.0893], ["Tm", 0.6499, 0.3583, 0.6638], ["O", 0.0341, 0.1589, 0.6926], ["O", 0.3834, 0.8545, 0.943], ["Sc", 0.4552, 0.9025, 0.7911], ["O", 0.1405, 0.6151, 0.0803], ["O", 0.4729, 0.7818, 0.6479], ["Tm", 0.6434, 0.6793, 0.7188], ["O", 0.4214, 0.0168, 0.509], ["O", 0.4267, 0.5062, 0.3489], ["O", 0.4844, 0.484, 0.6037], ["Tm", 0.0727, 0.5956, 0.4352], ["O", 0.1292, 0.8052, 0.8771], ["O", 0.7827, 0.1378, 0.717], ["Tm", 0.4386, 0.637, 0.4998], ["O", 0.9395, 0.7299, 0.3259]]}, "run_times": ["r²SCAN and HSE06 on the channel's crystal in our DFT code (4 atoms): 11 s on 16 vCPUs (Intel Xeon).", "melt, quench and vibrations of the glass with PET-MAD, 6 runs (100 atoms): 1,256 to 1,985 s each on 4 vCPUs (AMD EPYC, Intel Xeon).", "r²SCAN relaxation of the glass in our DFT code, 6 runs (100 atoms): 142 to 377 s each on 16 vCPUs (Intel Xeon).", "levels of the glass in our DFT code, once with HSE06 and twice with dielectric-dependent PBE0, 6 runs (100 atoms): 324 to 745 s each on 16 vCPUs (Intel Xeon).", "melt and quench of the insulator on the channel with PET-MAD, 10 runs (277 atoms): 905 to 1,553 s each on 16 vCPUs (AMD EPYC, Intel Xeon).", "r²SCAN relaxation of the stack in our DFT code, 10 runs (367 atoms): 356 to 975 s each on 16 vCPUs (Intel Xeon)."]}